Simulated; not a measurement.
{"formula": "KSrSmBr6", "space_group": "P-31c", "property": "band gap", "method": {"name": "HSE06, without phonons or spin–orbit coupling", "program": "our DFT code"}, "notes": ["Real 4f levels can lie within the gap, and absorb light below it.", "The remaining notes are on the crystal's structure and ground state.", "Sm is calculated as trivalent, with its 4f electrons held in the core, so their moment and levels are left out. Its PAW file is pslibrary's, regenerated with an added f projector that was set by agreement with VASP.", "Sm's empty 4f level may really lie below the conduction band, and narrow the gap."], "values": {"band_gap_eV": 5.5, "gap_type": "indirect", "valence_top_at": "Γ", "conduction_bottom_at": "M", "least_direct_gap_eV": 5.59, "least_direct_gap_at": "M"}, "structure": {"cell": {"a": 7.643, "c": 13.356}, "sites": [["K", "2b", 0, 0, 0], ["Sr", "2c", "1/3", "2/3", 0.25], ["Sm", "2d", "2/3", "1/3", 0.25], ["Br", "12i", 0.018, 0.3713, 0.6273]], "relaxed_in": "r²SCAN+rVV10", "starting_structure": "a calculated one from the Alexandria database"}, "ground_state": {"method": "r²SCAN+rVV10", "program": "our DFT code", "energy_above_hull_meV_per_atom": 52, "band_gap_eV": 4.76, "magnetic_order_without_4f_moments": "none"}, "notes_on_the_results": {"on_the_method": {"known_error": "In our tests on ten ionic halides to which it gave 4 to 6 eV, HSE06 was 1.1 to 2.6 eV narrower than the measured band gap."}}, "run_times": {"this_property": ["Our DFT code, HSE06 single point with band energies (18 atoms, 12 k-points, bands at 2 k-points): 2.4 min on 16 vCPUs (Intel Xeon)."]}}